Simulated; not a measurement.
{"formula": "Mg3Ga8Al3", "space_group": "Immm", "property": "electric field gradients and quadrupole couplings", "method": {"name": "r²SCAN", "program": "dft", "known_error": "In our tests on 74 crystals, 83 quadrupole couplings of various elements lay typically 10% from the measured ones, and within 25% four times in five, though small ones can be far off."}, "caution": "Some of these results are doubtful; see the notes after them.", "values": {"sites": null}, "structure": {"cell": {"a": 4.103, "b": 10.208, "c": 12.085}, "sites": [["Mg", "2a", 0, 0, 0], ["Mg", "4i", 0, 0, 0.2982], ["Ga", "8l", 0, 0.2942, 0.1471], ["Ga", "8l", 0, 0.3759, 0.3515], ["Al", "2d", 0.5, 0, 0.5], ["Al", "4h", 0, 0.1827, 0.5]], "relaxed_in": "r²SCAN", "starting_structure": "a calculated one from the Alexandria database"}, "ground_state": {"method": "r²SCAN", "program": "dft", "energy_above_hull_meV_per_atom": 68, "magnetic_order": "none"}, "notes_on_the_results": {"notes": ["The gradients are for atoms at rest. Vzz is the tensor's principal value of largest size, in 10²¹ V/m², and η its asymmetry. C_Q is the size of eQVzz/h, for ²⁷Al, which has spin 5/2 and Q = +146.6 mb (Stone, IAEA, INDC(NDS)-0833, 2021). A site's number counts its element's sites in the structure's order. None is given as a value, since a gradient at Al didn't settle.", "At Al1, Vzz = −0.29 along a and η = 0.71, so ²⁷Al has C_Q = 1.03 MHz and its highest NQR line at 0.285 MHz. A coarser mesh of k-points changes it by 13%.", "The gradient at Al2 didn't settle, since its Vzz of about +0.14 changes by 0.07 on a coarser mesh of k-points.", "By Löwdin's projections, Al1's p orbital along the axis of Vzz holds 0.77 electrons, and the two across it 0.72 each on average. These counts move charge from anions to cations, so they compare only between sites with like neighbours, and to about 0.03 electron. In our tests an imbalance of under 0.2 electron followed the gradient poorly.", "Vzz at other sites: Mg1 +1.07, Mg2 +0.39, Ga1 +1.51, Ga2 −1.27.", "At another element's site that isn't called unsure, a coarser mesh of k-points may change the gradient by up to a quarter, or by 0.04 × 10²¹ V/m² where it is small."]}, "run_times": {"this_property": ["r²SCAN single point with electric field gradients, 2 runs (14 atoms): 10 s (375 k-points) and 25 s (768 k-points) on 16 vCPUs.", "r²SCAN single point (14 atoms, 375 k-points): 16 s on 16 vCPUs (AMD EPYC).", "Together these used 14 vCPU-minutes."]}}